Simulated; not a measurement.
{"step": "Al(CH3)3Cl* → Al(CH3)2Cl* + CH3*", "face": "Al₃Sc(111)", "about": "Part of a network of reactions for the thermal atomic layer deposition of Al3Sc on itself. The slab was cut from the crystal at rev-vdW-DF2's lattice (a = 4.094 Å), and is 7.3 Å thick, with its lowest 50% of atoms held and Al and Sc outermost. In rev-vdW-DF2 it had the lowest surface energy of 9 endings of 5 low-index faces that aren't polar, each in its smallest cell, at chemical potentials midway between those of the film's equilibria with its two neighbouring solids. In rev-vdW-DF2's tests of this slab with Cl, CO and an adatom, a finer k-mesh than the energies' moved an energy of adsorption by up to 0.03 eV (2.3%), a wider cell (where the site was the same) by 0.04 eV (2.8%), and more held layers by 0.11 eV (7.6%), where the percentages are of those energies' mean size.", "method": "Plane-wave PAW DFT in our DFT code. rev-vdW-DF2 made the structures and vibrations, from starts that learned potentials proposed, and r²SCAN+rVV10, optB88-vdW and RPBE are single points on those structures. optB88-vdW is close kin to rev-vdW-DF2, so their agreement shows little, and RPBE has no dispersion, so it binds large fragments too weakly. A star marks what is adsorbed. Each fragment is alone in its cell on a clean face, where a film that grows is crowded and rough. Energies are electronic, with no zero-point energy unless they say so. The slab is Al48Sc16, with its lowest 32 atoms held, in a cell of 1.16 nm² by 27.5 Å, with a dipole correction. Its k-mesh is 2×2 shifted for structures and 3×3 shifted for energies, which are extrapolated from a Gaussian smearing of 0.2 eV. Each energy had a search for lower electronic states. rev-vdW-DF2's also tested for a magnet, and the other methods have spin only where it found one. Wavenumbers are with the slab held still, so by the reduced mass the stretch of a bond to one of its atoms is too low, by up to about half where that atom is much the lighter. Reactants and products are each at their lowest found, and apart, from runs that aren't among those timed here. For a metal complex that any cycle doses, a whole silane, H2, O2, O3 and N2O, that is only among the forms in which it lands from the gas. Atoms count as bonded within 1.22 times the sum of their covalent radii plus 0.1 Å, and hollows of different stacking aren't told apart.", "search": "The learned potential PET-MAD began 36 scans and 80 guesses with the bonds half made, and refined the lowest, which it also tried at 24 other places. Another learned potential climbed from 32 copies of the lowest tops. DFT tried 3 of the lowest paths, and a lower one may exist. Moves between sites and conformers are taken to be faster than the step. One calculator jumped between all these structures, which is the likely cause of any warning on its trajectory's energy.", "known_errors": ["Against 15 barriers of small molecules on Ru, Rh, Ir and NiAl, derived from measurements (three are those of functionals that match molecular beams, one of them RPBE), the mean absolute error was 0.41 eV (46% of the mean size) in rev-vdW-DF2, 0.50 (55%) in r²SCAN+rVV10, 0.35 (39%) in optB88-vdW and 0.16 (18%) in RPBE. On average rev-vdW-DF2 put the 7 from the gas 0.56 eV (77%) too low, the 5 splittings on the surface 0.29 eV (31%) too low and the 3 recombinations 0.28 eV (22%) too high. In rev-vdW-DF2, 29 differences between them of over 0.2 eV (0.87 on average) were 58% off, and 86% had the right sign. So rev-vdW-DF2 missed our pass mark (0.2 eV and 25%, with differences under 50% off and 85% right in sign). RPBE met it. Trends between faces are barely tested. No measured case had a halogen, a precursor or a large ligand, or was on Mo or a silicide.", "In all 26 whole reactions that were checked against tabulated enthalpies (of metal halides, carbonyls and RuO₄), all four methods put the way from the gaseous precursor to the film too far uphill, by a mean 1.6 to 1.9 eV a molecule (47% to 57% of the mean size). Their spread doesn't show this error, and how it's shared among the steps is unknown.", "A random 162 steps were searched again on PET-MAD alone, about three times as hard and from another seed. In rev-vdW-DF2 its top was over 0.1 eV lower (about 14% of a typical barrier) in 24, and that much higher in 11. Only 10 of the lower ones were converged saddles that lead to the products, and those were at most 0.5 eV lower.", "As a test of the program alone, VASP made r²SCAN+rVV10 single points on the same structures for 1099 steps of smaller fragments without spin. Its barriers differed from our DFT code's by a mean 0.004 eV (0.6% of their mean size), and by at most 0.03."], "outcome": "The top is a saddle that was converged on DFT's forces, with a negative curvature along its mode. DFT relaxations from its two sides gave the structures before and after it. Those could stop at 0.05 eV/Å, so either may be a shelf and no true minimum.", "top_above_the_reactants_eV": {"rev-vdW-DF2": 0.49, "r²SCAN+rVV10": 0.49, "optB88-vdW": 0.51, "RPBE": 0.58, "range": "0.09 eV, 17% of their mean size (0.02 eV without RPBE)"}, "reaction_energy_eV": {"rev-vdW-DF2": -0.6, "r²SCAN+rVV10": -0.68, "optB88-vdW": -0.54, "RPBE": -0.48, "range": "0.20 eV, 35% of their mean size (0.14 eV without RPBE)", "signs": "agree"}, "rates": {"about": "By transition-state theory, at kT/h over the highest in free energy of the top and the two sides, with no tunnelling, diffusion or count of equivalent paths. Where two fragments meet, a constant is per site, and is to be multiplied by both coverages. The adsorbate's atoms vibrate harmonically on a rigid slab, with imaginary modes and those under 50 cm⁻¹ raised to that, which understates the entropy of what is loosely bound.", "°C": [200, 300, 400], "forward": {"rev-vdW-DF2_zero_point_change_to_the_top_eV": -0.01, "rev-vdW-DF2_prefactor_over_the_top_at_300_°C_per_s": "5.9e+11", "log10_rate_constant_per_s": {"rev-vdW-DF2": [6.7, 7.6, 8.2], "r²SCAN+rVV10": [6.7, 7.6, 8.2], "optB88-vdW": [6.5, 7.4, 8.1], "RPBE": [5.7, 6.8, 7.5], "range": [1.0, 0.8, 0.7], "range_without_RPBE": [0.2, 0.2, 0.1]}}, "backward": {"rev-vdW-DF2_zero_point_change_to_the_top_eV": -0.03, "rev-vdW-DF2_prefactor_over_the_top_at_300_°C_per_s": "5.1e+12", "log10_rate_constant_per_s": {"rev-vdW-DF2": [1.4, 3.4, 4.8], "r²SCAN+rVV10": [0.6, 2.7, 4.2], "optB88-vdW": [1.8, 3.7, 5.1], "RPBE": [1.7, 3.7, 5.0], "range": [1.2, 1.0, 0.9], "range_without_RPBE": [1.2, 1.0, 0.9]}}}, "in_rev-vdW-DF2": {"apart": {"Al(CH3)3Cl*": "Cl to 1 Al and 1 Sc", "Al(CH3)2Cl*": "Al to 2 Al and 1 Sc; Cl to 1 Sc", "CH3*": "C to 1 Al and 1 Sc; H to 1 Sc"}, "along_the_path": {"before": {"eV_against_the_top_on_the_structures_mesh": -0.48, "parting_Al1–C10_Å": 2.01, "bonded": "Cl to 1 Al and 1 Sc"}, "top": {"eV_against_the_top_on_the_structures_mesh": 0.0, "parting_Al1–C10_Å": 2.17, "bonded": "C to 1 Al; Cl to 1 Sc"}, "after": {"eV_against_the_top_on_the_structures_mesh": -0.67, "parting_Al1–C10_Å": 3.13, "bonded": "Al to 1 Al and 1 Sc; C to 1 Al and 1 Sc; H to 1 Sc; Cl to 1 Sc"}}, "at_the_top": {"bonds_to_the_slab_Å": {"C10–Al(s)": [2.39], "Cl14–Sc(s)": [2.49]}, "own_bonds_Å": {"Al1–C2": 1.97, "Al1–C6": 1.97, "Al1–C10": 2.17, "Al1–Cl14": 2.36}, "bader_charge_e": -0.87, "bader_charges_e": {"Al1": 2.27, "C2": -0.7, "C6": -0.7, "C10": -0.84, "Cl14": -0.81}, "work_function_eV": {"clean": 4.43, "with_it": 4.58}, "d_band_centre_of_the_bonded_atoms_when_clean_eV": 1.95, "largest_move_of_a_slab_atom_Å": 0.21, "wavenumbers_cm-1": "72i 24 42 53 87 93 112 121 152 160 188 208 225 264 291 328 503 543 578 612 657 687 694 703 1156 1184 1189 1339 1396 1399 1402 1403 1418 2688 2839 2917 2920 2956 2979 2984 3001 3004", "structure_Å": "Al1 0.00 0.00 3.24; C2 1.48 -1.00 4.06; H3 1.10 -1.79 4.73; H4 2.14 -0.35 4.66; H5 2.11 -1.49 3.31; C6 -1.40 1.06 4.12; H7 -1.00 1.94 4.64; H8 -1.96 0.45 4.86; H9 -2.14 1.43 3.39; C10 1.01 1.62 2.20; H11 1.44 1.59 3.23; H12 1.98 1.71 1.66; H13 0.42 2.55 2.16; Cl14 -1.29 -1.81 2.45; Al(s) 0.27 0.67 0.14; Sc(s) -1.14 -1.83 -0.03"}}, "notes": ["Al(CH3)2Cl* is taken as it lands from the gas, with no full bond from its Al to the slab. A form with one may be much lower, and may be the one in which it lands on another face."], "run_times": ["a search for a fragment's poses with the learned potential PET-MAD (78 atoms): 803 s on 16 vCPUs (AMD EPYC).", "a search for a step's saddles with the learned potential PET-MAD (78 atoms): 4,406 s on 16 vCPUs (AMD EPYC).", "rev-vdW-DF2 search for a saddle and its ends in our DFT code, with the learned potential PET-MAD choosing the steps, 2 runs (78 atoms): 289 to 572 s each on 16 vCPUs (AMD EPYC).", "rev-vdW-DF2 relaxation of a slab in our DFT code (64 atoms): 17 s on 16 vCPUs (AMD EPYC).", "rev-vdW-DF2 single point on a slab in our DFT code, with a search for lower electronic states, 3 runs (64 to 78 atoms): 16 to 275 s each on 16 vCPUs (AMD EPYC).", "r²SCAN+rVV10 single point on a slab in our DFT code, with a search for lower electronic states, 2 runs (64 to 78 atoms): 87 to 110 s each on 16 vCPUs (AMD EPYC).", "optB88-vdW single point on a slab in our DFT code, with a search for lower electronic states, 2 runs (64 to 78 atoms): 23 to 54 s each on 16 vCPUs (AMD EPYC).", "RPBE single point on a slab in our DFT code, with a search for lower electronic states, 2 runs (64 to 78 atoms): 19 to 36 s each on 16 vCPUs (AMD EPYC).", "searches for saddles and their ends with a learned potential, and not DFT (78 atoms): 42 s on one shared H100.", "rev-vdW-DF2 force constants of an adsorbate by finite differences in our DFT code, 3 runs (78 atoms): 393 to 469 s each on 16 vCPUs (AMD EPYC)."]}